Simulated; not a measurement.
{"formula": "LaAuIn3", "space_group": "I4mm", "property": "relaxed structure and formation energy", "method": {"name": "r²SCAN", "program": "our DFT code", "known_error": "On alloys and other crystals with few anions or none in our tests, it missed measured formation enthalpies by 0.05 eV per atom and volumes by 1.5% on average. Its competing phases and elements may have used any of our builds. Put on one zero, their energies agreed within 0.13 meV per atom in nine of ten, but about one magnetic run in fifty ended in another state."}, "notes": ["A learned potential took the relaxation's first steps, and DFT finished it. No distortion of lower symmetry was looked for, except any that an order of spins or orbitals brings, so the crystal may be unstable against one.", "The values with spin–orbit coupling rest on a further run, with no atom moved. All the others leave it out. In our tests on six compounds, our DFT code and VASP differed by 0.01 eV per atom on average in the coupling's effect on the formation energy.", "The hull is built from a list of measured and predicted phases of these elements, in the same method. Most of those were relaxed by a learned potential and then loosely by DFT, which in a few left the potential's cell as it was.", "In our tests the cohesive energies of 22 transition metals missed by 0.4 eV per atom on average, and a compound carries its elements' errors in proportion.", "The states at the Fermi level are averaged over about 0.1 eV.", "A label such as In1 counts that element's sites, in the structure's order.", "The formation energy is relative to double hcp La, fcc Au and tetragonal In.", "Our list of phases has no other structure of this formula, so none was compared."], "values": {"formation_energy_eV_per_atom": -0.619, "energy_above_hull_meV_per_atom": 0, "cohesive_energy_eV_per_atom": 3.53, "band_gap_eV": 0.0, "states_at_fermi_level_per_eV_per_atom": 0.28, "unenhanced_sommerfeld_coefficient_mJ_per_K2_per_mol_of_atoms": 0.66, "density_g_per_cm3": 8.87, "volume_Å3_per_atom": 25.46, "magnetic_order": "none", "formation_energy_with_spin_orbit_eV_per_atom": -0.635, "band_gap_with_spin_orbit_eV": 0.0, "states_at_fermi_level_with_spin_orbit_per_eV_per_atom": 0.27, "dimensions_of_bonding": 3, "is_polar": true, "nearest_neighbours_Å": {"Au–In": 2.64, "La–In": 3.47}, "neighbours": {"La": "12 In (4 at 3.47, 4 at 3.73 and 4 at 3.88 Å) and 4 Au at 3.52 Å", "Au": "5 In (1 at 2.64 and 4 at 2.78 Å) and 4 La at 3.52 Å", "In1": "1 Au at 2.64 Å, 4 In at 2.95 Å and 4 La at 3.47 Å", "In2": "2 Au at 2.78 Å, 6 In (2 at 2.95 and 4 at 3.24 Å) and 4 La (2 at 3.73 and 2 at 3.88 Å) [distorted cuboctahedron]"}, "lowest_mixture_of_other_formulas": [{"formula": "La2Au3In5", "space_group": "Cmc2_1", "share_of_atoms": 0.4, "formation_energy_eV_per_atom": -0.676, "structure_is_from": "Alexandria"}, {"formula": "LaIn3", "space_group": "P6_3/mmc", "share_of_atoms": 0.32, "formation_energy_eV_per_atom": -0.598, "structure_is_by_analogy": true}, {"formula": "LaAu2In4", "space_group": "Pnma", "share_of_atoms": 0.28, "formation_energy_eV_per_atom": -0.563, "structure_is_from": "the Materials Project"}], "energy_above_that_mixture_meV_per_atom": 0}, "structure": {"cell": {"a": 4.577, "c": 12.156}, "sites": [["La", "2a", 0, 0, 0], ["Au", "2a", 0, 0, 0.3871], ["In", "2a", 0, 0, 0.604], ["In", "4b", 0, 0.5, 0.2577]], "relaxed_in": "r²SCAN", "before_relaxation": {"source": "a guess, made by putting other elements into another crystal's structure, and relaxing or resizing it with learned potentials", "space_group": "I4mm", "cell": {"a": 4.562, "c": 12.009}, "sites": [["La", "2a", 0, 0, 0], ["Au", "2a", 0, 0, 0.3896], ["In", "2a", 0, 0, 0.608], ["In", "4b", 0, 0.5, 0.2591]]}}, "notes_on_the_results": {"notes": ["The relaxed crystal is itself among the listed phases, one built by analogy with a form of LaAuAl₃.", "No lower state came from starting with parallel or opposed spins."]}, "run_times": {"relaxation_and_ground_state": ["The learned potential PET-MAD, first guess at the structure, which DFT may not use (5 atoms): 11 s on 4 vCPUs (AMD EPYC).", "Our DFT code, r²SCAN single point, 10 runs: from 8 s (5 atoms, 75 k-points, spin-polarised) to 33 s (10 atoms, 128 k-points, spin-polarised, light settings) on 4 vCPUs (AMD EPYC), summing to 2.3 min.", "Our DFT code, r²SCAN single point (10 atoms, 144 k-points, spin-polarised, light settings): 16 s on 16 vCPUs (AMD EPYC).", "Our DFT code, r²SCAN relaxation (5 atoms, 288 k-points, 5 steps): 15 s on 4 vCPUs (AMD EPYC).", "Our DFT code, r²SCAN relaxation (5 atoms, 800 k-points, 4 steps): 6 s on 16 vCPUs (AMD EPYC).", "Our DFT code, r²SCAN single point with band energies (5 atoms, 400 k-points, bands at 153 k-points): 20 s on 4 vCPUs (AMD EPYC).", "Our DFT code, r²SCAN single point with density of states (5 atoms, 147 k-points, 1,176-point k-mesh for the density of states): 15 s on 4 vCPUs (AMD EPYC).", "Our DFT code, r²SCAN+SOC single point with density of states (5 atoms, 147 k-points, 1,176-point k-mesh for the density of states): 15 s on 16 vCPUs (AMD EPYC).", "Together these used 23 vCPU-minutes."]}}